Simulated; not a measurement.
{"formula": "CsKS3", "space_group": "Cmc2_1", "property": "spin–orbit splittings at the band edges", "method": {"name": "r²SCAN with spin–orbit coupling", "program": "dft", "known_error": "In our tests on 11 semiconductors with no atom heavier than tellurium, r²SCAN's split-off energies were typically 5% under the measured ones (in Carrier and Wei, arXiv:cond-mat/0403409), while its gaps are usually too narrow, and its spin splittings have had only one test against measurement (Sakano et al., arXiv:1205.3005)."}, "notes": ["The bands, and so the gap, were made self-consistent with spin–orbit coupling, with no atom moved.", "Coordinates of k are in the reciprocal axes of the conventional cell.", "The remaining notes are on the crystal's structure and ground state.", "The gap in r²SCAN+rVV10 is typically 20 to 30% too narrow, by our tests."], "structure": {"cell": {"a": 7.742, "b": 10.09, "c": 7.626}, "sites": [["Cs", "4a", 0, 0.0584, 0], ["K", "4a", 0, 0.3944, 0.2217], ["S", "4a", 0, 0.2941, 0.6752], ["S", "8b", 0.2138, 0.3353, 0.8327]], "relaxed_in": "r²SCAN+rVV10", "starting_structure": "a calculated one, made by putting other elements into a structure from the Materials Project or the Crystallography Open Database and relaxing it with the learned potential PET-OMat"}, "values": {"r²SCAN_gap_without_the_coupling_eV": 1.72, "r²SCAN_gap_with_the_coupling_eV": 1.72, "valence_top_at": "near k = (0.5, 0, 0)", "conduction_bottom_at": "zone-boundary point k = (0, 1, 0)", "valence_spin_splitting_meV": 1, "conduction_spin_splitting_meV": 0, "conduction_spin_splitting_coefficient_α_eV_Å": "under 0.05"}, "ground_state": {"method": "r²SCAN+rVV10", "program": "dft", "energy_above_hull_meV_per_atom": 0, "magnetic_order": "none"}, "notes_on_the_results": {"notes": ["Without the coupling, neither edge is a threefold level that lies clear of the other bands, so no split-off energy is given.", "Spins at the valence edge: the band's two branches lie within 1 meV of each other. The edge is a valley away from the k-points at which time reversal makes them meet, so it has no linear coefficient.", "Spins at the conduction edge: the band's two branches lie within 1 meV of each other. Near the zone-boundary point k = (0, 1, 0) they have no splitting that is linear in k, or one with a coefficient under 0.05 eV Å. The fit gives about 0.019, which is too small to be resolved here."]}, "run_times": {"this_property": ["r²SCAN single point, 2 runs (10 atoms): 14 s (36 k-points) and 20 s (128 k-points) on 4 vCPUs (Intel Xeon).", "r²SCAN single point with band energies, 2 runs (10 atoms, 36 k-points): 17 s (bands at 11 k-points) and 28 s (bands at 53 k-points) on 4 vCPUs (Intel Xeon).", "r²SCAN+SOC single point with band energies (10 atoms, 36 k-points, with a search for the band edges over many further k-points): 40 s on 16 vCPUs (Intel Xeon).", "Together these used 16 vCPU-minutes."]}}